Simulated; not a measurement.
{"fragment": "AlH2(acac)", "formula": "AlC5H9O2", "abbreviations": {"acac": "acetylacetonate, C5H7O2"}, "face": "IrAl(110)", "about": "Part of a network of reactions for the thermal atomic layer deposition of IrAl on itself. The slab was cut from the crystal at rev-vdW-DF2's lattice (a = 3.006 Å), and is 6.5 Å thick, with its lowest 50% of atoms held and Al and Ir outermost. In rev-vdW-DF2 it had the lowest surface energy, by only 1 to 3%, of 8 endings of 5 low-index faces that aren't polar, each in its smallest cell, at chemical potentials midway between those of the film's equilibria with its two neighbouring solids. In rev-vdW-DF2's tests of this slab with Cl, CO and an adatom, a finer k-mesh than the energies' moved an energy of adsorption by up to 0.04 eV (2.2%), a wider cell (where the site was the same) by 0.02 eV (1.0%), and more held layers by 0.08 eV (4.1%), where the percentages are of those energies' mean size.", "method": "Plane-wave PAW DFT. rev-vdW-DF2 made the structures and vibrations, from starts that learned potentials proposed, and r²SCAN+rVV10, optB88-vdW and RPBE are single points on those structures. optB88-vdW is close kin to rev-vdW-DF2, so their agreement shows little, and RPBE has no dispersion, so it binds large fragments too weakly. A star marks what is adsorbed. Each fragment is alone in its cell on a clean face, where a film that grows is crowded and rough. Energies are electronic, with no zero-point energy unless they say so. The slab is Al32Ir32, with its lowest 32 atoms held, in a cell of 1.02 nm² by 27.5 Å, with a dipole correction. Its k-mesh is 2×2 shifted for structures and 3×3 for energies, which are extrapolated from a Gaussian smearing of 0.2 eV. Each energy had a search for lower electronic states. rev-vdW-DF2's also tested for a magnet, and the other methods have spin only where it found one. Free molecules and solids were relaxed in rev-vdW-DF2 too, in cells and meshes of their own, and each method has one cutoff for them and the slab. Atoms count as bonded within 1.22 times the sum of their covalent radii plus 0.1 Å, and hollows of different stacking aren't told apart. Wavenumbers are with the slab held still, so by the reduced mass the stretch of a bond to one of its atoms is too low, by up to about half where that atom is much the lighter.", "search": "The learned potential PET-MAD relaxed 112 starts, which were made by docking it at random sites. It then tried 96 changes to the lowest. Another learned potential relaxed 144 more starts. DFT relaxed 5 of the proposed structures.", "known_errors": ["Against 9 binding energies of H, O and small molecules on Ru, Rh and Ir, derived from measurements, the mean absolute error was 0.33 eV (29% of the mean size) in rev-vdW-DF2, 0.49 (43%) in r²SCAN+rVV10, 0.33 (29%) in optB88-vdW and 0.29 (25%) in RPBE. In rev-vdW-DF2, all of them were too strong. RPBE's error is mostly that of NH₃ and two alkanes, which it binds too weakly or not at all. In rev-vdW-DF2, 7 differences between them of over 0.2 eV (0.61 on average) were 25% off, and 100% had the right sign. So rev-vdW-DF2 missed our pass mark (0.2 eV and 25%, with differences under 50% off and 85% right in sign). Trends between faces are barely tested. No measured case had a halogen, a precursor or a large ligand, or was on Mo or a compound.", "In all 26 whole reactions that were checked against tabulated enthalpies (of metal halides, carbonyls and RuO₄), all four methods put the way from the gaseous precursor to the film too far uphill, by a mean 1.6 to 1.9 eV a molecule (47% to 57% of the mean size). Their spread doesn't show this error, and how it's shared among the steps is unknown.", "A random 75 early fragments were searched again, about three times as hard and from another seed. In rev-vdW-DF2 that found a state over 0.1 eV lower (3% of a mean formation energy) in 6 of them, by at most 0.8 eV. The larger ones among them had had about 50 to 65 starts on PET-MAD, where later ones have 112."], "first_starts_that_became_something_else_on_PET-MAD": {"AlH(acac)* + H*": 68, "Al(acac)* + 2 H*": 17, "AlH(CH3CCHC(CH3)O)(OH)*": 1}, "adsorption_energy_eV": {"reaction": "AlH2(acac)(g) → AlH2(acac)*", "rev-vdW-DF2": -3.68, "r²SCAN+rVV10": -4.31, "optB88-vdW": -3.53, "RPBE": -2.8, "range": "1.51 eV, 42% of their mean size (0.78 eV without RPBE)", "signs": "agree"}, "formation_energy_eV": {"reaction": "Al(solid) + 5 CH4(g) + 2 H2O(g) → AlH2(acac)* + 7.5 H2(g)", "rev-vdW-DF2": 0.55, "r²SCAN+rVV10": 0.62, "optB88-vdW": 0.36, "RPBE": 2.38, "range": "2.02 eV, 207% of their mean size (0.26 eV without RPBE)", "signs": "agree"}, "desorption": {"about": "Whole, by detailed balance with an ideal gas, assuming that every collision sticks with no barrier, on 15 sites a nm². It may react sooner. The adsorbate's atoms vibrate harmonically on a rigid slab, with imaginary modes and those under 50 cm⁻¹ raised to that, which understates the entropy of what is loosely bound.", "°C": [200, 300, 400], "rev-vdW-DF2_zero_point_change_on_adsorbing_eV": 0.03, "free_energy_of_adsorption_at_10_Pa_eV": {"rev-vdW-DF2": [-2.29, -2.02, -1.74], "r²SCAN+rVV10": [-2.92, -2.64, -2.37], "optB88-vdW": [-2.14, -1.87, -1.59], "RPBE": [-1.41, -1.14, -0.86]}, "log10_rate_constant_per_s": {"rev-vdW-DF2": [-20.6, -13.9, -9.3], "r²SCAN+rVV10": [-27.2, -19.4, -13.9], "optB88-vdW": [-19.0, -12.6, -8.1], "RPBE": [-11.2, -6.2, -2.7], "range": [16.0, 13.2, 11.2], "range_without_RPBE": [8.2, 6.8, 5.8]}}, "in_rev-vdW-DF2": {"bonded": "Al to 2 Al and 2 Ir; H to 1 Ir (×2)", "bonds_to_the_slab_Å": {"Al1–Ir(s)": [2.44, 2.48], "Al1–Al(s)": [2.96, 2.97], "H16–Ir(s)": [1.65], "H17–Ir(s)": [1.64]}, "own_bonds_Å": {"C2–C6": 1.49, "Al1–O7": 1.82, "C6–O7": 1.3, "C6–C8": 1.4, "C8–C10": 1.41, "C10–C11": 1.49, "Al1–O15": 1.82, "C10–O15": 1.3, "Al1–H16": 1.98}, "bader_charge_e": 0.91, "bader_charges_e": {"Al1": 2.32, "C2": 0.02, "C6": 0.72, "O7": -1.3, "C8": -0.05, "C10": 0.73, "C11": 0.01, "O15": -1.3}, "work_function_eV": {"clean": 5.22, "with_it": 3.38}, "d_band_centre_of_the_bonded_atoms_when_clean_eV": -1.69, "largest_move_of_a_slab_atom_Å": 0.21, "wavenumbers_cm-1": "15 24 48 90 104 119 132 159 164 176 238 261 267 286 378 391 412 540 546 624 643 692 700 724 787 936 936 1003 1008 1015 1018 1171 1285 1341 1348 1363 1411 1413 1426 1430 1511 1521 1892 1955 2931 2942 2997 3000 3056 3059 3120", "structure_Å": "Al1 0.00 0.00 1.86; C2 -1.05 2.62 4.76; H3 -0.53 3.04 5.63; H4 -1.21 3.42 4.01; H5 -2.05 2.27 5.05; C6 -0.30 1.51 4.11; O7 -0.92 0.92 3.13; C8 1.00 1.15 4.52; H9 1.45 1.71 5.33; C10 1.70 0.05 4.00; C11 3.04 -0.35 4.51; H12 3.34 0.22 5.39; H13 3.03 -1.43 4.74; H14 3.77 -0.21 3.70; O15 1.24 -0.67 3.02; H16 -1.12 -1.61 1.56; H17 1.21 1.61 1.50; Al(s) -1.81 1.30 -0.11; Al(s) 1.80 -1.26 -0.12; Ir(s) -0.90 -1.24 -0.04; Ir(s) 0.88 1.28 -0.07"}, "run_times": ["a search for a fragment's poses with the learned potential PET-MAD (81 atoms): 694 s on 16 vCPUs (AMD EPYC).", "relaxations with a learned potential, and not DFT (81 atoms): 25 s on one shared H100.", "rev-vdW-DF2 relaxation of a slab, 6 runs (64 to 81 atoms): 18 to 536 s each on 16 vCPUs (AMD EPYC, Intel Xeon).", "rev-vdW-DF2 single point on a slab, with a search for lower electronic states, 3 runs (64 to 81 atoms): 29 to 277 s each on 16 vCPUs (AMD EPYC).", "r²SCAN+rVV10 single point on a slab, with a search for lower electronic states, 2 runs (64 to 81 atoms): 106 to 129 s each on 16 vCPUs (AMD EPYC).", "optB88-vdW single point on a slab, with a search for lower electronic states, 2 runs (64 to 81 atoms): 46 to 69 s each on 16 vCPUs (AMD EPYC, Intel Xeon).", "RPBE single point on a slab, with a search for lower electronic states, 2 runs (64 to 81 atoms): 25 to 41 s each on 16 vCPUs (AMD EPYC).", "rev-vdW-DF2 force constants of an adsorbate by finite differences in the DFT code, 3 runs (81 atoms): 534 to 1,141 s each on 16 vCPUs (Intel Xeon)."]}